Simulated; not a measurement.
{"formula": "Hf4Zn2CN", "space_group": "P-3m1", "property": "electric field gradients and quadrupole couplings", "method": {"name": "r²SCAN", "program": "dft", "known_error": "In our tests on 74 crystals, 83 quadrupole couplings of various elements lay typically 10% from the measured ones, and within 25% four times in five, though small ones can be far off."}, "notes": ["The gradients are for atoms at rest. Vzz is the tensor's principal value of largest size. A coupling is the size of eQVzz/h, for the isotope's tabulated quadrupole moment Q (Stone, IAEA, INDC(NDS)-0833, 2021). A site's number counts its element's sites in the structure's order.", "Spin–orbit coupling is left out, which can move the gradients at and beside Hf. In our tests it moved some heavy elements' by next to nothing, and Bi's in Bi₂Se₃ by over half."], "caution": "Some of these results are doubtful; see the notes after them.", "values": {"sites": {"Hf1": {"Vzz_1e21_V_per_m2": 11.1, "asymmetry": 0.0, "isotope": "177Hf", "quadrupole_coupling_size_MHz": 903, "highest_NQR_line_MHz": 194}, "Hf2": {"Vzz_1e21_V_per_m2": 9.52, "asymmetry": 0.0, "isotope": "177Hf", "quadrupole_coupling_size_MHz": 776, "highest_NQR_line_MHz": 166}, "Zn": {"Vzz_1e21_V_per_m2": -12.3, "asymmetry": 0.0, "isotope": "67Zn", "quadrupole_coupling_size_MHz": 36.3, "highest_NQR_line_MHz": 10.9}, "C": {"Vzz_1e21_V_per_m2": 0.29, "asymmetry": 0.0}, "N": {"Vzz_1e21_V_per_m2": -0.5, "asymmetry": 0.0, "Vzz_axis": "along c", "isotope": "14N", "quadrupole_coupling_size_MHz": 0.248, "highest_NQR_line_MHz": 0.186}}}, "structure": {"cell": {"a": 3.242, "c": 13.985}, "sites": [["Hf", "2d", "1/3", "2/3", 0.0902], ["Hf", "2d", "1/3", "2/3", 0.4119], ["Zn", "2d", "1/3", "2/3", 0.7473], ["C", "1a", 0, 0, 0], ["N", "1b", 0, 0, 0.5]], "relaxed_in": "r²SCAN", "starting_structure": "a calculated one from the Open Quantum Materials Database"}, "ground_state": {"method": "r²SCAN", "program": "dft", "energy_above_hull_meV_per_atom": 116, "magnetic_order": "none"}, "notes_on_the_results": {"notes": ["By Löwdin's projections, N's p orbital along the axis of Vzz holds 1.41 electrons, and the two across it 1.40 each on average. These counts move charge from anions to cations, so they compare only between sites with like neighbours, and to about 0.03 electron. In our tests an imbalance of under 0.2 electron followed the gradient poorly.", "At Hf1, Hf2, Zn and C, a coarser mesh of k-points may change the gradient by up to a quarter, or by 0.04 × 10²¹ V/m² where it is small."]}, "run_times": {"this_property": ["r²SCAN single point with electric field gradients, 2 runs (8 atoms): 13 s (1,800 k-points) and 21 s (3,528 k-points) on 16 vCPUs (AMD EPYC).", "r²SCAN single point (8 atoms, 900 k-points): 61 s on 4 vCPUs (Intel Xeon).", "Together these used 13 vCPU-minutes."]}}